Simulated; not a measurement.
{"step": "CH2CHCH2O* + O* → CH2CHCHO* + OH*", "face": "Ni(111)", "about": "Part of a network of reactions for the thermal atomic layer deposition of Ni on itself. The slab was cut from the crystal at rev-vdW-DF2's lattice (a = 3.497 Å), and is 6.1 Å thick, with its lowest 50% of atoms held. It's a magnet in rev-vdW-DF2, with up to 0.7 μB on an atom, and the learned potentials that proposed its structures take no spin. In rev-vdW-DF2's tests of this slab with Cl, CO and an adatom, a finer k-mesh than the energies' moved an energy of adsorption by up to 0.01 eV (0.8%), a wider cell (where the site was the same) by 0.007 eV (0.4%), and more held layers by 0.01 eV (0.6%), where the percentages are of those energies' mean size. r²SCAN+rVV10 makes the clean slab a stronger magnet than rev-vdW-DF2 does (0.81 μB an atom against 0.65), and can stand apart on it: counted from CH₄ and H₂, it puts a C atom 0.48 eV higher, against at most 0.13 on the pure metals without spin.", "method": "Plane-wave PAW DFT in our DFT code. rev-vdW-DF2 made the structures and vibrations, from starts that learned potentials proposed, and r²SCAN+rVV10, optB88-vdW and RPBE are single points on those structures. optB88-vdW is close kin to rev-vdW-DF2, so their agreement shows little, and RPBE has no dispersion, so it binds large fragments too weakly. A star marks what is adsorbed. Each fragment is alone in its cell on a clean face, where a film that grows is crowded and rough. Energies are electronic, with no zero-point energy unless they say so. The slab is Ni64, with its lowest 32 atoms held, in a cell of 0.85 nm² by 22.5 Å, with a dipole correction. Its k-mesh is 2×2 shifted for structures and 3×3 shifted for energies, which are extrapolated from a Gaussian smearing of 0.2 eV. Each energy had a search for lower electronic states. rev-vdW-DF2's also tested for a magnet, and the other methods have spin only where it found one. Wavenumbers are with the slab held still, so by the reduced mass the stretch of a bond to one of its atoms is too low, by up to about half where that atom is much the lighter. Reactants and products are each at their lowest found, and apart, from runs that aren't among those timed here. Atoms count as bonded within 1.22 times the sum of their covalent radii plus 0.1 Å, and hollows of different stacking aren't told apart.", "search": "The learned potential PET-MAD began 18 scans and 40 guesses with the bonds half made, and refined the lowest, which it also tried at 24 other places. Another learned potential climbed from 32 copies of the lowest tops. DFT tried 4 of the lowest paths, and a lower one may exist. Moves between sites and conformers are taken to be faster than the step. One calculator jumped between all these structures, which is the likely cause of any warning on its trajectory's energy.", "known_errors": ["Against 15 barriers of small molecules on Ru, Rh, Ir and NiAl, derived from measurements (three are those of functionals that match molecular beams, one of them RPBE), the mean absolute error was 0.41 eV (46% of the mean size) in rev-vdW-DF2, 0.50 (55%) in r²SCAN+rVV10, 0.35 (39%) in optB88-vdW and 0.16 (18%) in RPBE. On average rev-vdW-DF2 put the 7 from the gas 0.56 eV (77%) too low, the 5 splittings on the surface 0.29 eV (31%) too low and the 3 recombinations 0.28 eV (22%) too high. In rev-vdW-DF2, 29 differences between them of over 0.2 eV (0.87 on average) were 58% off, and 86% had the right sign. So rev-vdW-DF2 missed our pass mark (0.2 eV and 25%, with differences under 50% off and 85% right in sign). RPBE met it. Trends between faces are barely tested. No measured case had a halogen, a precursor or a large ligand, or was on Mo or a silicide.", "A random 162 steps were searched again on PET-MAD alone, about three times as hard and from another seed. In rev-vdW-DF2 its top was over 0.1 eV lower (about 14% of a typical barrier) in 24, and that much higher in 11. Only 10 of the lower ones were converged saddles that lead to the products, and those were at most 0.5 eV lower.", "As a test of the program alone, VASP made r²SCAN+rVV10 single points on the same structures for 1099 steps of smaller fragments without spin. Its barriers differed from our DFT code's by a mean 0.004 eV (0.6% of their mean size), and by at most 0.03."], "outcome": "The top is a saddle that was converged on DFT's forces, with a negative curvature along its mode. DFT relaxations from its two sides gave the structures before and after it. Those could stop at 0.05 eV/Å, so either may be a shelf and no true minimum.", "top_above_the_reactants_eV": {"rev-vdW-DF2": 1.21, "r²SCAN+rVV10": 1.38, "optB88-vdW": 1.27, "RPBE": 1.24, "range": "0.17 eV, 13% of their mean size (0.17 eV without RPBE)"}, "reaction_energy_eV": {"rev-vdW-DF2": -0.21, "r²SCAN+rVV10": -0.25, "optB88-vdW": -0.22, "RPBE": -0.21, "range": "0.04 eV, 18% of their mean size (0.04 eV without RPBE)", "signs": "agree"}, "rates": {"about": "By transition-state theory, at kT/h over the highest in free energy of the top and the two sides, with no tunnelling, diffusion or count of equivalent paths. Where two fragments meet, a constant is per site, and is to be multiplied by both coverages. The adsorbate's atoms vibrate harmonically on a rigid slab, with imaginary modes and those under 50 cm⁻¹ raised to that, which understates the entropy of what is loosely bound.", "°C": [200, 300, 400], "forward": {"rev-vdW-DF2_zero_point_change_to_the_top_eV": -0.2, "rev-vdW-DF2_prefactor_over_the_top_at_300_°C_per_s": "7.2e+12", "log10_rate_constant_per_s": {"rev-vdW-DF2": [2.0, 3.9, 5.3], "r²SCAN+rVV10": [0.2, 2.4, 4.1], "optB88-vdW": [1.3, 3.4, 4.8], "RPBE": [1.6, 3.6, 5.1], "range": [1.8, 1.5, 1.2], "range_without_RPBE": [1.8, 1.5, 1.2]}}, "backward": {"rev-vdW-DF2_zero_point_change_to_the_top_eV": -0.17, "rev-vdW-DF2_prefactor_over_the_top_at_300_°C_per_s": "2.5e+12", "log10_rate_constant_per_s": {"rev-vdW-DF2": [-1.0, 1.4, 3.0], "r²SCAN+rVV10": [-3.2, -0.4, 1.5], "optB88-vdW": [-1.7, 0.7, 2.5], "RPBE": [-1.2, 1.2, 2.9], "range": [2.2, 1.8, 1.5], "range_without_RPBE": [2.2, 1.8, 1.5]}}}, "in_rev-vdW-DF2": {"apart": {"CH2CHCH2O*": "C to 2 Ni; C to 1 Ni; O to 3 Ni", "O*": "O to 3 Ni", "CH2CHCHO*": "C to 1 Ni (×3); O to 2 Ni", "OH*": "O to 3 Ni"}, "along_the_path": {"before": {"eV_against_the_top_on_the_structures_mesh": -0.82, "parting_C6–H7_Å": 1.11, "forming_H7–O10_Å": 2.57, "bonded": "C to 3 Ni; C to 1 Ni; O to 1 Ni; O to 3 Ni"}, "top": {"eV_against_the_top_on_the_structures_mesh": 0.0, "parting_C6–H7_Å": 1.37, "forming_H7–O10_Å": 1.28, "bonded": "C to 3 Ni; C to 1 Ni; O to 1 Ni; O to 3 Ni"}, "after": {"eV_against_the_top_on_the_structures_mesh": -0.99, "parting_C6–H7_Å": 2.99, "forming_H7–O10_Å": 0.97, "bonded": "C to 3 Ni; C to 1 Ni; O to 1 Ni; O to 3 Ni"}}, "at_the_top": {"bonds_to_the_slab_Å": {"C1–Ni(s)": [2.1, 2.13, 2.17], "C4–Ni(s)": [2.08], "O9–Ni(s)": [1.89], "O10–Ni(s)": [1.9, 1.9, 1.94]}, "own_bonds_Å": {"C1–C4": 1.45, "C4–C6": 1.45, "C6–H7": 1.37, "C6–O9": 1.34}, "bader_charge_e": -1.3, "bader_charges_e": {"C1": -0.28, "C4": -0.1, "C6": 0.5, "O9": -1.03, "O10": -0.94}, "work_function_eV": {"clean": 5.33, "with_it": 4.66}, "d_band_centre_of_the_bonded_atoms_when_clean_eV": -1.46, "moment_of_the_cell_μB": {"clean": 41.45, "with_it": 41.01}, "largest_move_of_a_slab_atom_Å": 0.15, "wavenumbers_cm-1": "1537i 117 141 183 259 291 319 331 355 381 426 592 621 715 810 889 916 1011 1061 1111 1152 1171 1224 1268 1302 1356 2614 2746 2884 3036", "structure_Å": "C1 0.00 0.00 1.63; H2 0.99 0.42 1.95; H3 -0.05 -1.10 1.89; C4 -1.10 0.77 2.17; H5 -0.86 1.74 2.62; C6 -2.39 0.21 2.54; H7 -3.16 1.26 2.10; H8 -2.67 0.29 3.61; O9 -2.84 -0.91 1.95; O10 -3.66 2.09 1.27; Ni(s) 0.00 -1.41 0.04; Ni(s) -1.18 0.80 0.09; Ni(s) 1.26 0.76 0.03; Ni(s) -2.51 -1.39 0.15; Ni(s) -3.78 0.74 -0.07; Ni(s) -5.00 2.91 0.11; Ni(s) -2.46 2.91 0.06"}}, "run_times": ["a search for a fragment's poses with the learned potential PET-MAD (73 atoms): 452 s on 16 vCPUs (AMD EPYC).", "a search for a step's saddles with the learned potential PET-MAD (74 atoms): 1,697 s on 16 vCPUs (AMD EPYC).", "rev-vdW-DF2 search for a saddle and its ends in our DFT code, with the learned potential PET-MAD choosing the steps, 2 runs (74 atoms): 1,499 to 2,061 s each on 16 vCPUs (Intel Xeon).", "rev-vdW-DF2 relaxation of a slab in our DFT code (64 atoms): 78 s on 16 vCPUs (AMD EPYC).", "rev-vdW-DF2 single point on a slab in our DFT code, with a search for lower electronic states, 3 runs (64 to 74 atoms): 145 to 263 s each on 16 vCPUs (AMD EPYC, Intel Xeon).", "r²SCAN+rVV10 single point on a slab in our DFT code, with a search for lower electronic states, 2 runs (64 to 74 atoms): 550 to 664 s each on 16 vCPUs (AMD EPYC, Intel Xeon).", "optB88-vdW single point on a slab in our DFT code, with a search for lower electronic states, 2 runs (64 to 74 atoms): 158 to 232 s each on 16 vCPUs (AMD EPYC, Intel Xeon).", "RPBE single point on a slab in our DFT code, with a search for lower electronic states, 2 runs (64 to 74 atoms): 316 to 454 s each on 16 vCPUs (Intel Xeon).", "searches for saddles and their ends with a learned potential, and not DFT (74 atoms): 15 s on one shared H100.", "rev-vdW-DF2 force constants of an adsorbate by finite differences in our DFT code, 2 runs (74 atoms): 509 to 1,020 s each on 16 vCPUs (AMD EPYC, Intel Xeon)."]}